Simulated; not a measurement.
{"material": "amorphous Si₆₁P₂₅Al₁₄ oxide", "nominal_atomic_percent": {"Al": 4.58, "O": 67.27, "P": 8.18, "Si": 19.97}, "how_its_cells_were_made": "The learned potential PET-MAD-S 1.6 cooled 6 melts of about 100 atoms (starting temperature 4100 to 4500 K) at 90 to 99 K/ps, with its pressure corrected to DFT's, to 45% of their starting temperature, and then to 300 K in a few ps. VASP, in r²SCAN+rVV10 without spin, then relaxed each glass's atoms and volume at 0 K. Springs kept the hot anions from pairing. So fast a quench leaves more disorder than a real glass has, and the composition may really crystallise or unmix.", "cell": "Number 6 of 6. One cell's values scatter about the glass's.", "atoms_in_the_cell": {"Al": 4, "O": 66, "P": 8, "Si": 20}, "structure": {"method": "A learned potential's quench, last relaxed in r²SCAN+rVV10 by our DFT code.", "cubic_cell_side_angstrom": 11.054, "positions_angstrom": {"Al": [[5.68, 10.36, 7.66], [2.92, 10.06, 9.28], [7.04, 8.96, 5.75], [3.5, 9.32, 6.52]], "O": [[5.52, 1.1, 5.68], [0.63, 4.7, 9.8], [3.51, 2.45, 4.61], [8.09, 7.58, 5.99], [1.46, 2.49, 3.08], [6.41, 2.9, 7.38], [10.64, 5.91, 0.83], [7.24, 2.51, 9.68], [8.69, 5.35, 7.29], [8.23, 1.62, 5.99], [6.99, 3.47, 1.72], [6.41, 9.14, 8.59], [3.89, 10.45, 7.85], [9.97, 1.23, 1.89], [5.97, 0.58, 8.94], [1.19, 1.46, 5.54], [0.89, 10.47, 3.93], [6.75, 4.75, 8.94], [3.32, 7.76, 7.24], [7.9, 5.3, 4.71], [0.45, 8.24, 0.34], [4.77, 3.21, 9.32], [10.14, 3.32, 0.46], [9.1, 4.98, 9.9], [0.26, 7.23, 9.05], [6.54, 3.29, 4.81], [6.11, 1.23, 0.4], [8.02, 0.19, 10.36], [3.33, 1.71, 1.57], [6.27, 8.26, 2.52], [3.56, 10.94, 4.12], [5.82, 5.12, 3.36], [8.8, 8.5, 2.22], [9.83, 9.47, 9.78], [1.3, 4.07, 5.11], [1.87, 9.98, 6.2], [6.33, 8.19, 10.99], [1.19, 9.79, 9.18], [7.46, 9.56, 4.18], [9.37, 0.59, 8.17], [7.28, 10.51, 1.96], [7.83, 7.08, 9.15], [5.32, 9.36, 6.11], [10.26, 10.82, 5.92], [0.76, 7.24, 2.6], [2.96, 5.87, 3.08], [2.33, 4.08, 1.33], [5.21, 6.81, 8.98], [1.57, 6.68, 5.11], [2.22, 10.36, 1.8], [3.14, 0.23, 10.46], [1.1, 1.99, 0.7], [4.7, 10.51, 1.46], [5.61, 5.46, 5.85], [7.62, 10.34, 6.73], [2.71, 6.02, 9.05], [4.65, 4.5, 1.35], [2.78, 8.53, 3.7], [10.44, 1.05, 10.43], [3.44, 8.48, 9.8], [5.57, 1.26, 3.1], [4.32, 6.95, 1.24], [10.25, 5.87, 5.33], [2.06, 6.35, 0.66], [0.84, 5.36, 7.3], [6.71, 5.94, 1.21]], "P": [[10.55, 1.83, 0.72], [6.79, 1.06, 10.09], [7.59, 9.14, 2.72], [6.13, 4.64, 1.85], [2.11, 2.64, 1.69], [6.41, 4.85, 4.79], [0.72, 6.94, 1.09], [6.12, 3.37, 8.83]], "Si": [[3.32, 0.12, 0.95], [6.72, 2.18, 5.97], [1.16, 5.87, 8.78], [0.22, 8.69, 9.77], [9.48, 11.03, 9.64], [8.9, 0.27, 6.65], [2.07, 7.07, 3.65], [1.88, 2.63, 4.69], [0.71, 5.46, 5.72], [8.13, 5.58, 8.78], [5.86, 7.37, 1.21], [10.4, 4.72, 10.75], [8.74, 6.14, 5.86], [5.97, 0.38, 1.81], [6.4, 7.82, 9.41], [0.78, 10.91, 5.49], [3.37, 5.6, 1.51], [4.52, 1.17, 4.36], [3.68, 7.3, 8.73], [2.35, 10.07, 3.39]]}}, "density": {"method": "The volume that VASP's r²SCAN+rVV10 gave after the learned potential's quench.", "known_error": "It was 4% from the measured density (root mean square) in 45 oxide glasses and dense films.", "g_per_cm3": 2.43}, "thermal_conductivity": {"method": "Calculated by the harmonic theory of Allen and Feldman, in r²SCAN+rVV10 without spin, by our plane-wave PAW DFT code. That relaxed the cell's atoms again at its volume, to 0.003 eV/Å, and found its force constants by perturbation theory, at 500 eV and Γ. They were interpolated to 4×4×4 wavevectors, with the long-ranged forces of the Born charges. A mode's diffusivity sums its couplings to the others by the heat flux, and we gave that sum's delta function a Gaussian's standard deviation of 1.6 meV, which is four spacings of the lower half of the modes. The modes have Bose–Einstein statistics, and the structure is frozen at every temperature. Anharmonicity, the long free paths of sound waves, any electrons' heat and a film's interfaces are left out.", "known_error": "It usually reads low, and it failed its check on films. For about 55 bulk oxide glasses at room temperature, it gave a median 0.8 of the measured value, and 0.65 to 1.1 for eight in ten. About a quarter of those were measured as diffusivities, which we multiplied by our own heat capacities. For 19 oxide and nitride films the median was 0.8 too, but that range was 0.5 to 1.6, and it predicted the changes between one laboratory's films no better than assuming none. In–Zn and In–Ga–Zn oxides read 0.45 to 0.75, and no oxide of Hf or Zr could be checked. Other temperatures are nearly unchecked, and the cold values can be much lower still, as Si₃N₄'s was at 100 K.", "at_300_k_w_per_m_k": 0.907, "along_x_y_and_z_at_300_k_w_per_m_k": [0.834, 0.953, 0.934], "by_temperature_w_per_m_k": {"100 K": 0.439, "150 K": 0.618, "200 K": 0.745, "250 K": 0.838, "300 K": 0.907, "400 K": 1.0, "500 K": 1.06, "600 K": 1.1}}, "dielectric_response": {"method": "Perturbation theory in r²SCAN+rVV10 by our DFT code, on a shifted 2×2×2 mesh, with the ions' part from the harmonic modes at Γ. One soft mode can dominate that part in a cell.", "known_error": "These weren't themselves checked against measurements. In 356 oxide cells both constants were a median 2% above those of a method in VASP, whose static constant erred by about 25% against measured oxides. That one was 1.6 to 1.8 times too high for five of nine films with much La or Zr, and only 0.4 to 0.6 of the four highest measured constants, those of Nb₂O₅, SrTa₂O₆, LaLuO₃ and a bismuth borate.", "electronic_dielectric_constant": 2.27, "static_dielectric_constant": 4.54, "mean_born_charges_e": {"Al": 2.73, "O": -1.58, "P": 3.47, "Si": 3.3}}, "run_times": ["r²SCAN+rVV10 relaxation, perturbation theory with a field and Allen–Feldman sums in our DFT code (98 atoms): 386 s on 16 vCPUs (AMD EPYC)."]}